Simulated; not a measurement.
{"formula": "YAu2Zn2Ga2", "space_group": "R-3m", "property": "orbital make-up of the electronic states", "method": {"name": "r²SCAN, with Löwdin's projections of the states", "program": "our DFT code", "known_error": "In our tests on 61 crystals, our DFT code and VASP agreed within 0.05 eV on a centre and 1 point on a share nine times in ten, but another choice of orbitals often changes a share by 10 to 60% of itself, and typically moves a centre by 0.1 eV, or by 0.3 for an early metal's d and 0.7 for a metal's p."}, "notes": ["Our DFT code projects the states on free atoms' orbitals, made orthogonal by Löwdin's method, and our own script averages over energy, so counts and shares are approximate.", "A shell's centre is the mean energy of the middle 80% of its filled states, over all its element's atoms, and its marks are the means around their 10% and 90% points. Its count includes its share of the bonds, so a formally empty shell has one too.", "In our tests against measurement (in arXiv:1505.05245 and arXiv:2007.11150), r²SCAN put the d states of Zn and Cd 1.6 to 3.2 eV too high.", "Energies are from the Fermi level, and states are counted down to −12 eV, or −17 for Y 4d, Zn 3d, Ga 4s and Ga 4p. A shell may have gaps between its marks, so its centre is a mean and needn't be a level. Weight in a distant band can pull a mark far out, and the centre too.", "Densities of states are of both spins, and are converged to about 5%, except beside narrow peaks and in dips. Those at the Fermi level are averaged over about 0.1 eV, so beside a steep edge they take in its tail.", "The rest of the states lies in shells that aren't named, such as most elements' outer s, or in no orbital, as between the atoms. Most metals' empty p shells aren't projected on, so their neighbours' counts and shares take in part of that weight.", "The d shell of Y is wide enough to take in part of the neighbours' states, so its weight in the filled states and at the Fermi level can be too high.", "These states are calculated without spin–orbit coupling, which would split Au 5d."], "values": {"filled_shells": {"Y 4d": {"electrons_per_atom": 2.1, "centre_eV": -2.48, "lower_mark_eV": -7.1, "upper_mark_eV": -0.3}, "Au 5d": {"electrons_per_atom": 9.6, "centre_eV": -5.2, "lower_mark_eV": -6.6, "upper_mark_eV": -3.8}, "Zn 3d": {"electrons_per_atom": 10.0, "centre_eV": -7.7, "lower_mark_eV": -8.1, "upper_mark_eV": -7.0}, "Ga 4s": {"electrons_per_atom": 1.3, "centre_eV": -6.86, "lower_mark_eV": -9.5, "upper_mark_eV": -2.1}, "Ga 4p": {"electrons_per_atom": 2.9, "centre_eV": -3.08, "lower_mark_eV": -7.2, "upper_mark_eV": -0.4}}, "states_at_the_fermi_level_per_eV_per_atom": 0.33, "mean_states_per_eV_per_atom_in_ranges_from_the_fermi_level": {"−1.5 to 0 eV": 0.41, "−0.3 to 0 eV": 0.37, "0 to 0.3 eV": 0.3, "0 to 1.5 eV": 0.27}, "shares_at_the_fermi_level_percent": {"Ga 4p": 44, "Y 4d": 25, "Au 5d": 8, "Ga 4s": 2, "Zn 3d": 1, "the rest": 20}, "states_at_the_fermi_level_per_eV_per_atom_of_its_element": {"Y 4d": 0.58, "Au 5d": 0.091, "Zn 3d": 0.009, "Ga 4s": 0.028, "Ga 4p": 0.51}}, "structure": {"cell": {"a": 4.341, "c": 23.402}, "sites": [["Y", "3a", 0, 0, 0], ["Au", "6c", 0, 0, 0.4271], ["Zn", "6c", 0, 0, 0.1409], ["Ga", "6c", 0, 0, 0.2576]], "relaxed_in": "r²SCAN", "starting_structure": "a calculated one from the Alexandria database"}, "ground_state": {"method": "r²SCAN", "program": "our DFT code", "energy_above_hull_meV_per_atom": 84, "magnetic_order": "none"}, "notes_on_the_results": {"notes": ["Within 1.5 eV of the Fermi level the density of states, per eV and atom and averaged over about 0.1 eV, is highest (0.65) at −0.50 eV. It stays above half of that from −1.68 to +0.03 eV, which reaches beyond those 1.5 eV. Within 1.5 eV of the Fermi level it is lowest (0.23) at +0.90 eV."]}, "run_times": {"this_property": ["Our DFT code, r²SCAN single point with density of states (7 atoms, 10×10×10 k-mesh, 18×18×18 k-mesh for the density of states): 29 s on 16 vCPUs (AMD EPYC)."]}}